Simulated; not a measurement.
{"formula": "FeRh", "space_group": "Pm-3m", "property": "surface energy and work function", "of": {"face": "(1 1 1)", "termination": "half a plane of Fe, with Rh at 0.86 Å beneath it as cut"}, "method": {"name": "r²SCAN on a slab", "program": "dft", "known_error": "In our r²SCAN tests on four faces of Fe and Ni, work functions were 0.25 to 1.0 eV too low, and Fe's mean surface energy matched measurement; other magnets' are untested."}, "notes": ["The slab was started in the crystal's magnetic order, and no other was tried at the face.", "The surface stress is rough: in our test on one face of a metal, it went from 0.8 to 1.9 N/m with the mesh and the thickness.", "The moments are sizes, for each element's outermost atoms, however deep those lie. Each is within a sphere whose radius is about 0.4 of its atom's shortest bond, so a change in that bond at the face changes the value by that alone.", "The cut leaves half of one plane on each side, and a face that ends in a whole plane can have very different values.", "The cut breaks 38.7 Fe–Rh (2.59 Å), 19.3 Fe–Fe (2.99 Å) and 19.3 Rh–Rh (2.99 Å) bonds per nm², for the two new faces together.", "The slab is bare and stoichiometric. A learned potential (PET-OMat) chose its cut and starting positions, from which r²SCAN relaxed it. A reconstruction may have been missed, and no other thickness was tried.", "The remaining notes are on the crystal's structure and ground state.", "r²SCAN can give a metal moments that are too large, or that the real one lacks, and can choose the wrong order."], "caution": "The crystal's structure or ground state is in some doubt; see the notes after the results.", "values": {"surface_energy_J_per_m2": 2.44, "work_function_eV": 4.11, "tensile_surface_stress_averaged_over_directions_N_per_m": 1.3, "outer_atoms_move_out_from_slab_middle_A": {"Fe": -0.15}, "moment_within_spheres_of_topmost_atoms_μB": {"Fe": 3.44, "Rh": 0.98}, "their_moment_within_spheres_in_the_crystal_μB": {"Fe": 3.43, "Rh": 1.1}}, "structure": {"cell": {"a": 2.992}, "sites": [["Fe", "1a", 0, 0, 0], ["Rh", "1b", 0.5, 0.5, 0.5]], "relaxed_in": "r²SCAN", "starting_structure": "a measured one from the Crystallography Open Database", "slab": {"atoms": 28, "thickness_A": 12.1, "surface_cell": {"a": 4.23, "b": 7.33, "gamma": 90.0}}}, "ground_state": {"method": "r²SCAN", "program": "dft", "energy_above_hull_meV_per_atom": 0, "magnetic_order": "ferromagnetic"}, "notes_on_the_results": {"notes": ["Another cut of this face gives 2.4 J/m², as the mean of its two sides.", "The remaining notes are on the crystal's structure and ground state.", "The ground state leaves out spin–orbit coupling, which is strong on Rh, and can change or remove the moments, and with them the order and any gap."]}, "run_times": {"this_property": ["The learned potential PET-OMat, first guess at the structure, which DFT may not use (2 atoms): 7 s on 4 vCPUs (AMD EPYC).", "The learned potential PET-OMat, screening and relaxations of candidate slabs, 3 runs (at most 96 atoms): from 21 s (1 face) to 42 s (7 faces) on 16 vCPUs, summing to 84 s.", "r²SCAN relaxation in a fixed cell, 2 runs (14 atoms, spin-polarised, cell with vacuum): 48 s (81 k-points, 5 steps) and 83 s (117 k-points, 4 steps) on 4 vCPUs.", "r²SCAN relaxation in a fixed cell, 3 runs (spin-polarised, cell with vacuum): from 21 s (10 atoms, 169 k-points, 4 steps) to 72 s (20 atoms, 91 k-points, 5 steps) on 16 vCPUs (AMD EPYC), summing to 2.7 min.", "r²SCAN single point, 4 runs (spin-polarised, cell with vacuum): from 29 s (14 atoms, 247 k-points) to 86 s (28 atoms, 104 k-points) on 16 vCPUs (AMD EPYC), summing to 3.9 min.", "r²SCAN single point, 6 runs (spin-polarised): from 19 s (2 atoms, 7,942 k-points) to 1.9 min (4 atoms, 3,952 k-points) on 4 vCPUs (AMD EPYC), summing to 4.9 min.", "Together these used 2.6 vCPU-hours.", "These runs were for 5 cuts of its faces together."]}}